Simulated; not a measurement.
{"formula": "Sr2Al2O5", "space_group": "Ima2", "property": "electric field gradients and quadrupole couplings", "method": {"name": "r²SCAN", "program": "dft", "known_error": "In our tests on 74 crystals, 83 quadrupole couplings of various elements lay typically 10% from the measured ones, and within 25% four times in five, though small ones can be far off."}, "notes": ["The gradients are for atoms at rest. Vzz is the tensor's principal value of largest size. A coupling is the size of eQVzz/h, for the isotope's tabulated quadrupole moment Q (Stone, IAEA, INDC(NDS)-0833, 2021). A site's number counts its element's sites in the structure's order.", "The remaining notes are on the crystal's structure and ground state.", "The gap in r²SCAN is typically 20 to 30% too narrow, by our tests."], "structure": {"cell": {"a": 14.867, "b": 5.547, "c": 5.423}, "sites": [["Sr", "8c", 0.1116, 0.0122, 0], ["Al", "4a", 0, 0, 0.4963], ["Al", "4b", 0.25, 0.572, 0.0237], ["O", "4b", 0.25, 0.6739, 0.33], ["O", "8c", 0.0072, 0.7478, 0.2474], ["O", "8c", 0.1414, 0.0489, 0.4858]], "relaxed_in": "r²SCAN", "starting_structure": "a calculated one from the Alexandria database"}, "values": {"sites": {"Sr": {"Vzz_1e21_V_per_m2": 5.11, "asymmetry": 0.56, "isotope": "87Sr", "quadrupole_coupling_size_MHz": 37.7, "highest_NQR_line_MHz": 6.13}, "Al1": {"Vzz_1e21_V_per_m2": 2.83, "asymmetry": 0.1, "Vzz_axis": "along a (towards a neighbouring O)", "isotope": "27Al", "quadrupole_coupling_size_MHz": 10.0, "highest_NQR_line_MHz": 3.01}, "Al2": {"Vzz_1e21_V_per_m2": -2.79, "asymmetry": 0.62, "Vzz_axis": "along a", "isotope": "27Al", "quadrupole_coupling_size_MHz": 9.88, "highest_NQR_line_MHz": 2.79}, "O1": {"Vzz_1e21_V_per_m2": -3.86, "asymmetry": 0.65, "isotope": "17O", "quadrupole_coupling_size_MHz": 2.39, "highest_NQR_line_MHz": 0.67}, "O2": {"Vzz_1e21_V_per_m2": 6.28, "asymmetry": 0.16, "isotope": "17O", "quadrupole_coupling_size_MHz": 3.89, "highest_NQR_line_MHz": 1.16}, "O3": {"Vzz_1e21_V_per_m2": 5.73, "asymmetry": 0.18, "isotope": "17O", "quadrupole_coupling_size_MHz": 3.55, "highest_NQR_line_MHz": 1.06}}}, "ground_state": {"method": "r²SCAN", "program": "dft", "energy_above_hull_meV_per_atom": 52, "magnetic_order": "none"}, "notes_on_the_results": {"notes": ["By Löwdin's projections, Al1's p orbital along the axis of Vzz holds 0.41 electrons, and the two across it 0.44 each on average; Al2's p orbital along the axis of Vzz holds 0.45 electrons, and the two across it 0.41 each on average. These counts move charge from anions to cations, so they compare only between sites with like neighbours, and to about 0.03 electron. In our tests an imbalance of under 0.2 electron followed the gradient poorly."]}, "run_times": {"this_property": ["r²SCAN single point with electric field gradients (18 atoms, 200 k-points): 17 s on 4 vCPUs (AMD EPYC).", "r²SCAN single point (18 atoms, 200 k-points): 26 s on 4 vCPUs (AMD EPYC).", "Together these used 2.9 vCPU-minutes."]}}